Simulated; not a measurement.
{"formula": "SnGe2As4", "space_group": "P-42m", "property": "effective masses", "method": {"name": "r²SCAN+rVV10 without spin–orbit coupling or phonons, as the bare bands' conductivity masses, averaged over each edge's carriers at 300 K", "program": "The DFT code and BoltzTraP2 26.3.1"}, "notes": ["A carrier's mass is the harmonic mean over directions.", "The distance to the next band is the least at one k-point, among the states within 0.1 eV of the edge.", "Spin–orbit coupling on its heavy atoms can change the masses markedly."], "caution": "Some of these results are doubtful; see the notes after them.", "structure": {"cell": {"a": 5.508, "c": 5.667}, "sites": [["Sn", "1a", 0, 0, 0], ["Ge", "2f", 0.5, 0, 0.5], ["As", "4n", 0.2896, 0.2896, 0.2353]], "relaxed_in": "r²SCAN+rVV10", "starting_structure": "a calculated one from the Alexandria database"}, "values": {"electron_mass_mₑ": 0.24, "electron_masses_by_direction_mₑ": {"in the ab plane": 0.21, "along c": 0.3}, "electron_density_of_states_mass_mₑ": 0.23, "effective_density_of_conduction_states_at_300_K_per_cm3": 2.7e+18, "conduction_bottom_at": "Γ", "distance_to_the_next_conduction_band_eV": 0.33, "hole_mass_mₑ": 0.35, "hole_masses_by_direction_mₑ": {"in the ab plane": 0.32, "along c": 0.45}, "hole_density_of_states_mass_mₑ": 1.3, "effective_density_of_valence_states_at_300_K_per_cm3": 3.5e+19, "valence_top_at": "Γ", "distance_to_the_next_valence_band_eV": 0.15}, "ground_state": {"method": "r²SCAN+rVV10", "program": "dft", "energy_above_hull_meV_per_atom": 54, "magnetic_order": "none"}, "notes_on_the_results": {"notes": ["The gap of these bands, 0.24 eV, is well under HSE06's with spin–orbit coupling, 0.45, so a light band's mass is probably too light.", "The remaining notes are on the crystal's structure and ground state.", "In r²SCAN+rVV10, a gap as narrow as this crystal's is often half the real one, or less."], "on_the_method": {"known_error": "These bands' gap is far from HSE06's, which our tests don't cover, and a light band's mass can then be off by a factor of two or more."}}, "run_times": {"this_property": ["r²SCAN+rVV10 single point with band energies (7 atoms, 128 k-points, bands at 42 k-points): 14 s on 4 vCPUs (AMD EPYC).", "r²SCAN+rVV10 single point with band energies, 5 runs (7 atoms, 128 k-points): from 11 s (bands at 253 k-points) to 15 s (bands at 320 k-points) on 16 vCPUs (AMD EPYC), summing to 62 s.", "BoltzTraP2, band interpolation and Boltzmann transport (7 atoms, 5 bands, 700 irreducible k-points): 22 s on 4 vCPUs (AMD EPYC).", "Together these used 19 vCPU-minutes."]}}